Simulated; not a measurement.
{"formula": "Rb3Ce3HfS8", "space_group": "R-3m", "property": "magnetic ground state among collinear orders", "method": {"name": "r²SCAN+rVV10", "program": "dft", "known_error": "On compounds of Ce, Yb and the actinides in our tests, it told rightly whether a magnet has a net moment or is an antiferromagnet in 29 of 41, and gave moments to 30 of 43 that have no magnetic order. Its competing phases and elements may have used any of our builds. Put on one zero, their energies agreed within 0.13 meV per atom in nine of ten, but about one magnetic run in fifty ended in another state."}, "notes": ["The moments are spins alone, and a site's is that within a sphere whose radius is about 0.4 of its atom's shortest bond.", "The values with spin–orbit coupling rest on a further run, with no atom moved and the spins started along c. All the others leave it out. A small change in Ce's spin doesn't show that the coupling matters little.", "r²SCAN leaves the 4f electron of trivalent Ce at the Fermi level, which can make an insulator a metal. A partly filled 4f shell has several states in r²SCAN, and a calculation can end in one that is up to 0.1 eV per atom above the lowest.", "Beside the open 4f shell of trivalent Ce, Eu or Yb, the gap in r²SCAN+rVV10 usually opens at the 4f levels, and was 4 to 8 times too narrow in our tests on five oxides.", "The moment on Ce is the spin alone, without the orbital moment, which opposes the spin and is usually larger."], "caution": "Some of these results are doubtful; see the notes after them.", "values": {"magnetic_order": "ferrimagnetic", "kind_of_order_is_decided_in_this_method": false, "net_moment_μB_per_formula_unit": 1.0, "magnetisation_T": 0.026, "site_moments_μB": {"Ce": [0.99, -0.99]}, "with_spin_orbit": {"sizes_of_spin_moments_μB": {"Ce": 0.98}, "net_spin_moment_μB_per_formula_unit": 0.99}, "without_it_on_the_same_k_points": {"sizes_of_spin_moments_μB": {"Ce": 0.99}, "net_spin_moment_μB_per_formula_unit": 1.0}, "list_of_orders": [{"order": "spins opposed in 2/3 of the Ce–Ce pairs at 4.11 Å, 1/3 at 7.12 Å and 1/3 at 8.08 Å", "energy_meV_per_magnetic_atom": -66}, {"order": "the ground state's order (spins opposed in 2/3 of the Ce–Ce pairs at 4.11 Å, 2/3 at 7.12 Å and 2/3 at 8.08 Å)", "energy_meV_per_magnetic_atom": -66}, {"order": "parallel spins", "energy_meV_per_magnetic_atom": 0}, {"order": "spins opposed in none of the Ce–Ce pairs at 4.11 Å, none at 7.12 Å and all at 8.08 Å", "energy_meV_per_magnetic_atom": 0.0}]}, "structure": {"cell": {"a": 8.218, "c": 23.163}, "sites": [["Rb", "9d", 0.5, 0, 0.5], ["Ce", "9e", 0.5, 0, 0], ["Hf", "3a", 0, 0, 0], ["S", "6c", 0, 0, 0.2667], ["S", "18h", 0.1515, 0.8485, 0.0619]], "relaxed_in": "r²SCAN+rVV10", "starting_structure": "a calculated one from the Alexandria database"}, "ground_state": {"method": "r²SCAN+rVV10", "program": "dft", "energy_above_hull_meV_per_atom": 23}, "notes_on_the_results": {"notes": ["By their coarse meshes of k-points, the list's energies can be several meV off.", "The magnetic order is undecided, since the states that were compared may fill their orbitals differently. The values are for the one that ends lowest. Spins are opposed in 2/3 of the Ce–Ce pairs at 4.11 Å.", "This is the lowest state found from five collinear starts. The list's distances and energies, per Ce, are from rougher runs with fewer k-points, on the structure relaxed from parallel spins. With the full k-points, and relaxed only where that promised a gain, this state lies 66 meV per Ce below parallel spins. Relaxing this order promised next to no gain, so its structure is the one to which the parallel start relaxed. The order that is lowest in the list has no final run to set against this one, so the pattern of the opposed spins is in doubt. The list leaves out the state without moments, which lies at +536.", "In our runs on such 4f spins, the parallel order and the best opposed one mostly lie within a few meV, so a difference this large probably comes from another filling of the 4f orbitals. So the order is in doubt."]}}